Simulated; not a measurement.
{"material": "amorphous SiO₂/largely crystalline HfO₂ with an oxide layer of 75% Ga and 25% Tl", "family": "dipole layers between amorphous silica and largely crystalline hafnia", "design": {"dopant": "Tl", "codopant": "Ga", "share": 75}, "added_cations_1e14_per_cm2": {"Ga": 5.44, "Tl": 1.81}, "method": "Learned potentials made this structure. NEP89 quenched the two films, and PET-MAD relaxed them, and then, with every mass set to 25 u, melted the middle of the stack at 5000 K, held it at 3200 K for 4.5 ps, cooled it to 1400 K in 9 ps and then to 100 K, and relaxed it. r²SCAN at 500 eV (PAW, Γ point, dipole correction) then relaxed it for up to 12 steps, towards 0.12 eV/Å. Atoms tagged 0 stayed where the potentials put them, and those tagged 2 moved as one body. The undoped stacks' and crystalline oxides' values were calculated beforehand in the DFT code, with the same PAW files. A threshold shift is the vacuum step of a blank, which is the same stack with a layer of HfO₂, less this stack's.", "check_against_measurements": "This method missed its check: for six elements, differences between mean shifts were 0.32 V off, where 0.25 was allowed and predicting no change gives 0.44. That supports a large change's direction, and not its size. The other quantities are unchecked. No measured shift was compared for Ga. No measured shift was compared for Tl.", "limits": "There is no silicon channel, gate metal or fixed charge, and the layer was put at the interface by hand. The potentials have no explicit long-range electrostatics. PET-MAD's energies favour large dipoles more than r²SCAN's do, so it probably exaggerates differences between layers. The slab's free faces can set its gap. The melt's height is fixed by an assumed volume for each oxide, which the added thickness mostly repeats.", "note": "This is one small glass. Its step scatters from glass to glass by 0.6 to 1.2 V, depending on the layer, so only the mean of many is a prediction. A state's shares are as the DFT code divides it among the atoms, and another division would give other shares.", "zero_of_the_shifts": "The blank only adds HfO₂ to HfO₂, which should shift nothing, yet its vacuum step lies 0.26 ± 0.05 V from that of the stack with no layer, for an unknown cause. So the zero of these shifts is unsure by about that much, and those from the blank were mostly more negative than the measured ones.", "threshold_shift_of_all_cells_V": {"mean": -0.435, "standard_error": 0.077, "cells": 125, "mean_from_the_stack_with_no_layer": -0.174}, "r2SCAN": {"vacuum_step_hafnia_less_silica_eV": -0.907, "slab_gap_eV": 3.949, "highest_filled_state_shares": {"Si": 0.0, "O": 0.73, "Hf": 0.01, "Ga": 0.03, "Tl": 0.22}, "lowest_empty_state_shares": {"Si": 0.07, "O": 0.56, "Hf": 0.11, "Ga": 0.24, "Tl": 0.03}, "threshold_shift_V": -0.573, "largest_force_left_eV_per_angstrom": 0.078, "dopants": {"Ga": {"effective_coordination_number": 3.95, "oxygen_bond_angstrom": 1.866, "share_of_its_oxygens_on_Si": 0.5, "share_of_its_oxygens_on_Hf": 0.44}, "Tl": {"effective_coordination_number": 4.66, "oxygen_bond_angstrom": 2.844, "share_of_its_oxygens_on_Si": 0.55, "share_of_its_oxygens_on_Hf": 0.45}}, "Si_O_Si_bridges": 42, "oxygens_on_one_Si": 11, "O_O_bonds": 0}, "structure_from_the_learned_potentials": {"cell_angstrom": [10.5, 10.5, 29.0], "elements": "Si O Si O O O O O O Si O O Si O O O Si O O O Si O O O Si O O O O O Si O Si Si Si Si Si Si O O O O O Si Si O O O Si O O Si O Si Si O O Si O Si O O O O Si O O O O O Si O O Hf O O O O O O O O Hf Hf O Hf O O Hf O O O O O O O O O Hf Hf Hf Hf Hf Hf Hf O Hf O O O O O Hf Hf Hf Hf O O O Hf O O O Hf O O O Hf O O O O O Hf Hf O O O O Hf O Hf O O Ga O O Tl Ga Tl Ga O O Ga Ga O Ga O O O O O", "tags": "001010011000010001111111000001010000111000110110110101100110010001101110211221221112112121212112221212111221111211212211222211222212122112121221111111111111111111", "positions_angstrom": [[4.132, 8.754, 6.055], [2.688, 8.373, 5.353], [2.324, 0.016, 15.165], [7.721, 10.191, 6.416], [1.926, 9.2, 16.003], [3.812, 10.216, 6.663], [1.936, 1.716, 6.173], [4.646, 3.006, 10.859], [4.388, 0.376, 10.463], [5.612, 3.394, 6.767], [0.353, 2.418, 8.263], [10.269, 0.332, 6.769], [8.254, 7.881, 8.59], [9.528, 3.211, 10.359], [8.756, 3.938, 8.025], [3.432, 5.638, 8.473], [9.342, 2.672, 8.857], [0.425, 1.716, 12.367], [3.148, 6.653, 12.635], [7.08, 3.01, 10.589], [4.635, 7.293, 12.984], [5.878, 5.315, 9.999], [8.768, 3.235, 12.75], [1.811, 6.359, 10.413], [0.407, 1.832, 6.725], [3.043, 1.366, 8.443], [9.001, 9.326, 8.573], [4.945, 4.82, 6.344], [0.233, 7.231, 5.674], [0.398, 7.214, 12.426], [9.237, 6.753, 6.113], [3.156, 8.675, 9.528], [8.638, 3.799, 6.398], [2.546, 6.866, 9.098], [3.883, 5.871, 6.918], [1.753, 7.31, 6.2], [1.661, 6.206, 12.068], [8.306, 3.751, 11.324], [3.027, 1.806, 12.345], [9.83, 2.774, 5.898], [2.514, 5.866, 6.023], [5.71, 3.415, 8.371], [1.758, 10.397, 13.616], [5.065, 10.233, 13.828], [7.04, 8.724, 6.197], [8.0, 5.34, 11.441], [1.82, 0.082, 10.791], [8.46, 1.379, 8.379], [5.767, 3.699, 9.93], [7.49, 1.998, 16.031], [4.424, 7.41, 6.943], [9.842, 7.518, 13.629], [5.634, 8.903, 5.393], [6.831, 6.318, 10.847], [1.748, 0.818, 12.274], [9.16, 6.843, 7.736], [8.917, 5.226, 5.685], [3.058, 10.331, 9.694], [7.738, 7.408, 10.036], [3.354, 1.25, 6.874], [6.888, 8.104, 7.719], [1.227, 4.713, 12.497], [7.098, 3.296, 6.102], [4.581, 2.198, 6.363], [8.854, 0.055, 7.529], [6.471, 9.909, 14.519], [5.394, 0.966, 12.758], [1.863, 7.658, 7.82], [9.502, 9.138, 13.732], [5.785, 7.05, 11.82], [4.431, 1.561, 11.577], [8.114, 7.74, 5.45], [9.345, 1.567, 23.593], [7.167, 1.825, 17.964], [0.367, 5.029, 19.535], [6.536, 1.565, 23.643], [9.346, 5.069, 23.59], [8.271, 8.521, 19.946], [1.606, 3.316, 21.831], [4.101, 8.566, 23.594], [5.545, 5.076, 19.817], [8.43, 6.681, 18.17], [1.701, 8.654, 17.966], [0.14, 10.314, 23.219], [8.346, 3.474, 18.086], [4.408, 3.316, 19.452], [4.096, 1.572, 23.589], [5.798, 3.492, 17.865], [7.974, 1.566, 22.12], [5.471, 1.382, 19.142], [4.137, 6.815, 21.634], [0.422, 3.025, 17.789], [9.352, 8.568, 23.593], [2.963, 3.252, 18.105], [8.106, 8.196, 16.282], [4.093, 5.069, 23.594], [6.535, 5.065, 23.644], [4.131, 3.323, 21.634], [6.999, 5.076, 18.402], [5.39, 6.816, 23.22], [7.212, 8.396, 18.197], [2.725, 5.067, 22.118], [9.698, 3.29, 19.542], [9.826, 6.786, 19.604], [4.366, 6.839, 19.445], [6.856, 3.316, 21.83], [0.143, 6.816, 23.215], [10.046, 3.276, 14.828], [8.021, 5.302, 15.989], [8.272, 1.626, 19.902], [0.31, 1.545, 19.851], [9.382, 3.315, 21.636], [1.858, 5.141, 18.039], [1.723, 1.479, 18.365], [7.973, 5.066, 22.119], [4.272, 10.312, 19.591], [9.385, 10.315, 21.636], [1.287, 5.067, 23.641], [3.024, 8.53, 19.957], [9.553, 10.344, 19.477], [1.286, 1.565, 23.647], [6.542, 8.568, 23.645], [6.86, 10.315, 21.827], [5.386, 3.316, 23.217], [6.701, 4.119, 14.098], [3.012, 10.337, 18.07], [6.861, 6.818, 21.833], [5.393, 10.314, 23.218], [1.609, 10.317, 21.831], [4.136, 10.313, 21.637], [0.415, 10.379, 17.964], [9.386, 6.818, 21.633], [7.923, 10.341, 18.086], [2.728, 8.567, 22.12], [2.722, 1.567, 22.12], [3.025, 1.567, 20.031], [3.063, 5.117, 19.881], [1.612, 6.818, 21.825], [0.299, 8.546, 19.601], [0.136, 3.315, 23.22], [5.886, 6.76, 17.947], [7.978, 8.566, 22.121], [1.293, 8.565, 23.643], [2.973, 6.874, 17.957], [6.96, 5.872, 14.454], [10.386, 6.79, 14.934], [1.815, 1.418, 15.966], [8.877, 0.27, 11.789], [7.889, 8.88, 14.621], [4.403, 3.481, 15.098], [9.35, 6.674, 16.419], [1.859, 4.635, 16.119], [0.401, 6.828, 17.642], [8.113, 3.42, 15.09], [0.094, 3.394, 13.026], [5.307, 6.674, 14.322], [0.924, 3.103, 15.988], [8.146, 7.129, 13.622], [4.464, 8.912, 13.079], [3.959, 0.22, 14.927], [5.533, 8.793, 19.286], [8.291, 5.048, 20.054]]}, "structure_after_r2SCAN": {"cell_angstrom": [10.5, 10.5, 29.0], "elements": "Si O Si O O O O O O Si O O Si O O O Si O O O Si O O O Si O O O O O Si O Si Si Si Si Si Si O O O O O Si Si O O O Si O O Si O Si Si O O Si O Si O O O O Si O O O O O Si O O Hf O O O O O O O O Hf Hf O Hf O O Hf O O O O O O O O O Hf Hf Hf Hf Hf Hf Hf O Hf O O O O O Hf Hf Hf Hf O O O Hf O O O Hf O O O Hf O O O O O Hf Hf O O O O Hf O Hf O O Ga O O Tl Ga Tl Ga O O Ga Ga O Ga O O O O O", "tags": "001010011000010001111111000001010000111000110110110101100110010001101110211221221112112121212112221212111221111211212211222211222212122112121221111111111111111111", "positions_angstrom": [[4.132, 8.754, 6.055], [2.688, 8.373, 5.353], [2.704, 0.115, 15.096], [7.721, 10.191, 6.416], [2.409, 9.29, 15.95], [3.812, 10.216, 6.663], [1.936, 1.716, 6.173], [4.738, 3.06, 10.828], [4.477, 0.417, 10.379], [5.612, 3.394, 6.767], [0.353, 2.418, 8.263], [10.269, 0.332, 6.769], [8.254, 7.881, 8.59], [9.603, 3.212, 10.348], [8.756, 3.938, 8.025], [3.432, 5.638, 8.473], [9.342, 2.672, 8.857], [0.586, 1.735, 12.384], [3.359, 6.716, 12.691], [7.179, 3.054, 10.618], [4.853, 7.34, 13.045], [6.026, 5.343, 9.955], [8.978, 3.276, 12.771], [1.962, 6.362, 10.461], [0.407, 1.832, 6.725], [3.043, 1.366, 8.443], [9.001, 9.326, 8.573], [4.945, 4.82, 6.344], [0.233, 7.231, 5.674], [0.625, 7.288, 12.354], [9.237, 6.753, 6.113], [3.193, 8.726, 9.466], [8.638, 3.799, 6.398], [2.546, 6.866, 9.098], [3.883, 5.871, 6.918], [1.753, 7.31, 6.2], [1.884, 6.257, 12.112], [8.432, 3.768, 11.357], [3.189, 1.825, 12.315], [9.83, 2.774, 5.898], [2.514, 5.866, 6.023], [5.71, 3.415, 8.371], [2.023, 10.434, 13.609], [5.377, 10.308, 13.701], [7.04, 8.724, 6.197], [8.138, 5.353, 11.45], [1.922, 0.117, 10.789], [8.46, 1.379, 8.379], [5.873, 3.734, 9.916], [7.996, 2.061, 15.957], [4.424, 7.41, 6.943], [10.126, 7.639, 13.573], [5.634, 8.903, 5.393], [6.96, 6.313, 10.859], [1.908, 0.84, 12.266], [9.16, 6.843, 7.736], [8.917, 5.226, 5.685], [3.115, 10.37, 9.656], [7.818, 7.432, 10.054], [3.354, 1.25, 6.874], [6.888, 8.104, 7.719], [1.451, 4.765, 12.522], [7.098, 3.296, 6.102], [4.581, 2.198, 6.363], [8.854, 0.055, 7.529], [6.83, 10.043, 14.32], [5.623, 1.017, 12.593], [1.863, 7.658, 7.82], [9.807, 9.255, 13.64], [5.941, 7.009, 11.86], [4.559, 1.593, 11.498], [8.114, 7.74, 5.45], [10.084, 1.703, 23.51], [7.809, 1.941, 17.909], [1.06, 5.164, 19.44], [7.275, 1.7, 23.561], [10.085, 5.205, 23.508], [8.968, 8.658, 19.878], [2.345, 3.452, 21.749], [4.841, 8.701, 23.512], [6.222, 5.205, 19.748], [9.068, 6.847, 18.105], [2.341, 8.766, 17.902], [0.88, 10.45, 23.137], [8.996, 3.589, 17.987], [5.066, 3.463, 19.361], [4.836, 1.708, 23.506], [6.442, 3.629, 17.79], [8.713, 1.702, 22.038], [6.133, 1.507, 19.058], [4.876, 6.951, 21.552], [1.061, 3.177, 17.719], [10.091, 8.703, 23.511], [3.624, 3.388, 17.986], [8.546, 8.345, 16.211], [4.832, 5.205, 23.512], [7.274, 5.201, 23.562], [4.87, 3.458, 21.552], [7.653, 5.207, 18.313], [6.13, 6.952, 23.137], [7.843, 8.561, 18.167], [3.464, 5.203, 22.036], [10.36, 3.436, 19.454], [10.502, 6.912, 19.516], [5.023, 6.966, 19.357], [7.596, 3.452, 21.748], [0.882, 6.952, 23.133], [10.432, 3.436, 14.822], [8.446, 5.454, 16.005], [8.963, 1.766, 19.827], [0.995, 1.697, 19.776], [10.122, 3.451, 21.554], [2.495, 5.265, 17.918], [2.366, 1.619, 18.269], [8.712, 5.202, 22.037], [4.911, 10.457, 19.499], [10.124, 10.45, 21.553], [2.026, 5.202, 23.559], [3.711, 8.666, 19.876], [10.227, 10.487, 19.408], [2.025, 1.701, 23.565], [7.282, 8.703, 23.563], [7.599, 10.451, 21.745], [6.125, 3.452, 23.135], [7.044, 4.264, 14.188], [3.65, 10.468, 17.964], [7.6, 6.953, 21.751], [6.132, 10.45, 23.136], [2.349, 10.452, 21.749], [4.875, 10.449, 21.554], [1.056, 10.518, 17.909], [10.125, 6.953, 21.551], [8.59, 10.478, 18.027], [3.468, 8.703, 22.038], [3.461, 1.702, 22.038], [3.704, 1.714, 19.93], [3.746, 5.238, 19.773], [2.351, 6.954, 21.743], [0.988, 8.665, 19.526], [0.876, 3.451, 23.138], [6.524, 6.898, 17.898], [8.717, 8.702, 22.039], [2.032, 8.7, 23.56], [3.613, 7.001, 17.87], [7.263, 6.019, 14.524], [10.777, 6.934, 14.843], [2.249, 1.532, 15.877], [8.933, 0.384, 11.806], [8.224, 9.008, 14.571], [4.88, 3.385, 15.228], [9.856, 6.819, 16.369], [2.405, 4.74, 16.0], [1.015, 6.955, 17.534], [8.507, 3.564, 15.087], [0.329, 3.432, 12.995], [5.589, 6.802, 14.388], [1.398, 3.246, 15.888], [8.446, 7.232, 13.622], [4.734, 8.968, 13.037], [4.325, 0.331, 14.823], [6.185, 8.95, 19.217], [8.998, 5.187, 19.954]]}, "run_times": ["melt and quench of 2 cells with the learned potential PET-MAD, 64 runs (162 atoms): 3,101 to 7,456 s each on 4 vCPUs (AMD EPYC, Intel Xeon).", "r²SCAN relaxation, 126 runs (162 atoms): 112 to 1,014 s each on 16 vCPUs (AMD EPYC, Intel Xeon).", "HSE06 single point, 4 runs (162 atoms): 435 to 557 s each on 16 vCPUs (AMD EPYC)."]}